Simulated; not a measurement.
{"formula": "Zr3I2Br4", "space_group": "P3m1", "property": "orbital make-up of the electronic states", "method": {"name": "r²SCAN+rVV10, with Löwdin's projections of the states", "program": "our DFT code", "known_error": "In our tests on 61 crystals, our DFT code and VASP agreed within 0.05 eV on a centre and 1 point on a share nine times in ten, but another choice of orbitals often changes a share by 10 to 60% of itself, and typically moves a centre by 0.1 eV, or by 0.3 for an early metal's d and 0.7 for a metal's p."}, "notes": ["Our DFT code projects the states on free atoms' orbitals, made orthogonal by Löwdin's method, and our own script averages over energy, so counts and shares are approximate.", "A shell's centre is the mean energy of the middle 80% of its filled states, over all its element's atoms, and its marks are the means around their 10% and 90% points. Its count includes its share of the bonds, so a formally empty shell has one too.", "Energies are from the valence-band top, and states are counted down to −17 eV. A shell may have gaps between its marks, so its centre is a mean and needn't be a level. Weight in a distant band can pull a mark far out, and the centre too.", "The shares of the highest filled and the lowest empty state are means over any states that are degenerate with them. Those within 0.3 eV can differ, since a flatter band nearby can outweigh that state.", "The rest of the states lies in shells that aren't named, such as most elements' outer s, or in no orbital, as between the atoms. Most metals' empty p shells aren't projected on, so their neighbours' counts and shares take in part of that weight.", "These states are calculated without spin–orbit coupling, which would split Br 4p and I 5p."], "caution": "The crystal's structure or ground state is in some doubt; see the notes after the results.", "structure": {"cell": {"a": 3.628, "c": 21.727}, "sites": [["Zr", "1a", 0, 0, 0], ["Zr", "1a", 0, 0, 0.3557], ["Zr", "1b", "1/3", "2/3", 0.6688], ["I", "1b", "1/3", "2/3", 0.0926], ["I", "1b", "1/3", "2/3", 0.9074], ["Br", "1a", 0, 0, 0.5863], ["Br", "1a", 0, 0, 0.7514], ["Br", "1b", "1/3", "2/3", 0.2732], ["Br", "1b", "1/3", "2/3", 0.4382]], "relaxed_in": "r²SCAN+rVV10", "starting_structure": "a calculated one from the Alexandria database"}, "values": {"filled_shells": {"Zr 4d": {"electrons_per_atom": 3.0, "centre_eV": -2.79, "lower_mark_eV": -6.6, "upper_mark_eV": -0.7}, "I 5p": {"electrons_per_atom": 5.1, "centre_eV": -4.66, "lower_mark_eV": -6.4, "upper_mark_eV": -2.9}, "Br 4p": {"electrons_per_atom": 5.2, "centre_eV": -5.66, "lower_mark_eV": -7.0, "upper_mark_eV": -4.6}}, "shares_within_0.3_eV_of_the_valence_band_top_percent": {"Zr 4d": 82, "I 5p": 8, "the rest": 10}, "shares_within_0.3_eV_of_the_conduction_band_bottom_percent": {"Zr 4d": 73, "Br 4p": 11, "I 5p": 7, "the rest": 9}, "shares_of_the_highest_filled_state_percent": {"Zr 4d": 84, "I 5p": 7, "the rest": 9}, "shares_of_the_lowest_empty_state_percent": {"Zr 4d": 71, "I 5p": 9, "Br 4p": 9, "the rest": 10}}, "ground_state": {"method": "r²SCAN+rVV10", "program": "our DFT code", "energy_above_hull_meV_per_atom": 41, "magnetic_order": "none"}, "notes_on_the_results": {"notes": ["The remaining notes are on the crystal's structure and ground state.", "At its size, the gap in r²SCAN+rVV10 is typically 20 to 40% too narrow, by our tests, and can be under half the real one."]}, "run_times": {"this_property": ["Our DFT code, r²SCAN+rVV10 single point with density of states (9 atoms, 243 k-points, 972-point k-mesh for the density of states): 36 s on 16 vCPUs (Intel Xeon)."]}}